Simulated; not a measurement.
{"series": "Bi on C in 4H-SiC", "what_changes": "the dopant's concentration, and with it the shape of its ordered array", "about": "These values are gathered from the members' own records, and the series may have further members that aren't given here. A pair of members is compared in the methods that have both. The methods disagree on it if two put it in opposite orders, each by more than any stated margin, and it's otherwise too close to tell if one is within that margin. Signs are counted likewise. A percentage is null where the mean size is within the margin. Agreement between methods doesn't show that they're right.", "quantities": [{"quantity": "free electrons for each dopant, with holes negative", "methods_and_checks": ["Plane-wave PAW calculations in VASP 6.6.1 (our patched build) of ordered supercells with the undoped lattice, on r²SCAN's structures (with rVV10 in a layered host), with no spin–orbit coupling. Our own script unfolds their bands onto the host's."], "members": [{"member": "0.781% of the C sites (3.8×10²⁰ cm⁻³)", "note": "It takes the site C 2b, beside 4 Si (hexagonal). Another site or form lies close, and the other methods might prefer it. In TASK and LAK it has a moment. In r²SCAN, TASK and LAK its carriers are neither clearly free nor clearly bound. In r²SCAN, TASK and LAK a band edge isn't well defined."}, {"member": "1.56% of the C sites (7.6×10²⁰ cm⁻³)", "note": "It takes the site C 2b, beside 4 Si (hexagonal). Another site or form lies close, and the other methods might prefer it. In LAK its carriers are neither clearly free nor clearly bound. In HSE06 and r²SCAN its effect on the Fermi level is uncertain. In HSE06, r²SCAN, TASK and LAK a band edge isn't well defined.", "HSE06": 1.0, "r²SCAN": 1.0, "TASK": 1.0}, {"member": "2.08% of the C sites (1.0×10²¹ cm⁻³)", "note": "It takes the site C 2b, beside 4 Si (hexagonal). Another site or form lies close, and the other methods might prefer it. In TASK and LAK its carriers are neither clearly free nor clearly bound. In HSE06, r²SCAN, TASK and LAK a band edge isn't well defined.", "HSE06": 1.0, "r²SCAN": 1.0}, {"member": "2.78% of the C sites (1.3×10²¹ cm⁻³)", "note": "It takes the site C 2b, beside 4 Si (hexagonal). Another site or form lies close, and the other methods might prefer it. In TASK and LAK it has a moment. In LAK its carriers are neither clearly free nor clearly bound. In HSE06 its free carriers couldn't be counted reliably. In HSE06, r²SCAN, TASK and LAK a band edge isn't well defined.", "r²SCAN": 1.0, "TASK": 1.0}, {"member": "6.25% of the C sites (3.0×10²¹ cm⁻³)", "note": "It takes the site C 2b, beside 4 Si (hexagonal). The dopant's neighbours lie only 2.31 Å from the next dopant's, so this structure and its levels may be peculiar to this array. Another site or form lies close, and the other methods might prefer it. In HSE06, r²SCAN, TASK and LAK a band edge isn't well defined.", "HSE06": 0.0, "r²SCAN": 0.0, "TASK": 0.0, "LAK": 0.0}], "agreement": {"margin": 0.15, "all methods": {"on_each_member's_sign": {"agree": 3, "disagree": 0, "too_close_to_tell": 1}, "on_each_pair's_order": {"agree": 3, "disagree": 0, "too_close_to_tell": 2}}, "HSE06 against r²SCAN": {"on_each_member's_sign": {"agree": 2, "disagree": 0, "too_close_to_tell": 1}, "on_each_pair's_order": {"agree": 2, "disagree": 0, "too_close_to_tell": 1}, "mean_difference": 0.0, "mean_absolute_difference_as_percent_of_the_mean_size": 0.0, "mean_absolute_difference_in_changes_between_members_as_percent_of_their_mean_size": 0.0}, "TASK against r²SCAN": {"on_each_member's_sign": {"agree": 2, "disagree": 0, "too_close_to_tell": 1}, "on_each_pair's_order": {"agree": 2, "disagree": 0, "too_close_to_tell": 1}, "mean_difference": 0.0, "mean_absolute_difference_as_percent_of_the_mean_size": 0.0, "mean_absolute_difference_in_changes_between_members_as_percent_of_their_mean_size": 0.0}}}, {"quantity": "the lattice's mean linear strain over the dopants' density, in Å³", "methods_and_checks": ["r²SCAN in VASP 6.6.1 (our patched build): the stress of an ordered supercell, relaxed at the undoped lattice, over the host's stiffness. Against measured lattices, for 17 dopants in Si, Ge, diamond, GaAs, GaSb and two oxides, the median error in the strain over the dopants' density was 0.25 Å³, or 9%, with every sign right, which passed our check. In those oxides, Nb's in SrTiO₃ was 1% too large, and Sn's in In₂O₃ 37% too small. It has no layered host."], "members": [{"member": "0.781% of the C sites (3.8×10²⁰ cm⁻³)", "note": "It takes the site C 2b, beside 4 Si (hexagonal). Another site or form lies close, and the other methods might prefer it. In TASK and LAK it has a moment. In r²SCAN, TASK and LAK its carriers are neither clearly free nor clearly bound. In r²SCAN, TASK and LAK a band edge isn't well defined.", "r²SCAN": 8.33}, {"member": "1.56% of the C sites (7.6×10²⁰ cm⁻³)", "note": "It takes the site C 2b, beside 4 Si (hexagonal). Another site or form lies close, and the other methods might prefer it. In LAK its carriers are neither clearly free nor clearly bound. In HSE06 and r²SCAN its effect on the Fermi level is uncertain. In HSE06, r²SCAN, TASK and LAK a band edge isn't well defined.", "r²SCAN": 8.38}, {"member": "2.08% of the C sites (1.0×10²¹ cm⁻³)", "note": "It takes the site C 2b, beside 4 Si (hexagonal). Another site or form lies close, and the other methods might prefer it. In TASK and LAK its carriers are neither clearly free nor clearly bound. In HSE06, r²SCAN, TASK and LAK a band edge isn't well defined.", "r²SCAN": 8.32}, {"member": "2.78% of the C sites (1.3×10²¹ cm⁻³)", "note": "It takes the site C 2b, beside 4 Si (hexagonal). Another site or form lies close, and the other methods might prefer it. In TASK and LAK it has a moment. In LAK its carriers are neither clearly free nor clearly bound. In HSE06 its free carriers couldn't be counted reliably. In HSE06, r²SCAN, TASK and LAK a band edge isn't well defined.", "r²SCAN": 8.47}, {"member": "6.25% of the C sites (3.0×10²¹ cm⁻³)", "note": "It takes the site C 2b, beside 4 Si (hexagonal). The dopant's neighbours lie only 2.31 Å from the next dopant's, so this structure and its levels may be peculiar to this array. Another site or form lies close, and the other methods might prefer it. In HSE06, r²SCAN, TASK and LAK a band edge isn't well defined.", "r²SCAN": 8.48}]}]}